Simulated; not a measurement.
{"formula": "Ag2CdSiSe4", "space_group": "I-42m", "property": "refractive index and optical absorption", "method": {"name": "r²SCAN+rVV10 by independent particles, moved to HSE06's gap, without excitons, local fields, phonons or spin–orbit coupling", "program": "dft", "known_error": "In our tests on 54 crystals with direct gaps over 1.2 eV, it missed the refractive index measured below the gap by 3% on average, while Abbe numbers were about a quarter too high, and absorption near the edge was often only half the measured."}, "notes": ["The onsets share the error of HSE06's gap. In our tests on 80 compounds of Cu or Ag, HSE06 missed the measured gap by 0.35 eV on average, and was usually too narrow.", "The remaining notes are on the crystal's structure and ground state.", "r²SCAN+rVV10 puts Cu's and Ag's filled d levels too high, so such a compound's gap is typically 0.6 to 1.1 eV too narrow, and can close."], "caution": "Some of these results are doubtful; see the notes after them.", "structure": {"cell": {"a": 5.801, "c": 12.022}, "sites": [["Ag", "4d", 0, 0.5, 0.25], ["Cd", "2a", 0, 0, 0], ["Si", "2b", 0, 0, 0.5], ["Se", "8i", 0.2217, 0.2217, 0.3846]], "relaxed_in": "r²SCAN+rVV10", "starting_structure": "a calculated one, made by putting other elements into a structure from the Materials Project or the Crystallography Open Database and relaxing it with the learned potential PET-OMat"}, "values": {"refractive_index_at_long_wavelengths": 2.61, "electronic_permittivity": 6.8, "refractive_index_at_589_nm": 2.85, "refractive_index_at_589_nm_by_polarisation": {"across c": 2.78, "along c": 2.98}, "birefringence_at_long_wavelengths": 0.044, "birefringence_at_589_nm": 0.208, "abbe_number": null, "onset_of_direct_absorption_at_1_per_μm_eV": 1.51, "onset_above_band_gap_eV": 0.1, "onset_of_direct_absorption_at_10_per_μm_eV": 2.82, "direct_absorption_at_589_nm_per_μm": 4.3, "efficiency_of_an_ideal_solar_cell_0.5_μm_thick_by_direct_absorption_percent": 28.0}, "ground_state": {"method": "r²SCAN+rVV10", "program": "dft", "energy_above_hull_meV_per_atom": 30, "magnetic_order": "none"}, "notes_on_the_results": {"notes": ["Every transition is moved up by 0.61 eV, which makes the least direct gap 1.46 eV, as in HSE06. The band gap in HSE06 is 1.40 eV, and without phonons nothing is absorbed between the two.", "The transition across r²SCAN+rVV10's least direct gap, at Γ, is allowed: its Kane energy 2|p|²/m is 3.7 eV, as a mean over polarisations (5.6 across c and 0.00 along c). That is summed over the 2 transitions within about 0.03 eV of the lowest.", "Some polarisation reaches 1 per μm at 1.49 eV, and at 1.89 eV all of them do, a spread of 0.41 eV. By axis, it is first reached at 1.49 eV across c and 1.89 eV along c.", "Up to 8 eV, the mean ε₂, smoothed, has peaks of 7.9 at 4.6 eV, 9.4 at 5.4 eV and 7.6 at 7.5 eV.", "Light of 589 nm lies above the direct gap, so the index there is the real part of a complex one, which we haven't tested and which can change fast with the wavelength. The mean index rises by 0.0754 from 656 to 486 nm, for an Abbe number of 24.5, which doesn't count, since the crystal absorbs at or near those wavelengths.", "Sunlight (AM1.5G) offers 32.8 mA/cm² above the band gap of 1.40 eV, of which a film 500 nm thick on a mirror, with no reflection at its front, absorbs 27.7. With only the radiative loss of a perfect absorber with that gap, a film's efficiency would be 28.0%."]}, "run_times": {"this_property": ["HSE06 single point with band energies (8 atoms, 75 k-points, bands at 2 k-points): 61 s on 16 vCPUs (Intel Xeon).", "r²SCAN+rVV10 single point with independent-particle optics, 2 runs (8 atoms, 144 k-points): 19 s (1 k-point for the optics, 13 empty bands) and 2.8 min (38 empty bands) on 4 vCPUs (AMD EPYC).", "Together these used 29 vCPU-minutes."]}}